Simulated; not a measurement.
{"material": "amorphous SiO₂/largely crystalline HfO₂ with an oxide layer of 50% V and 50% Y, at 3.6×10¹⁴ cations/cm²", "family": "thinner and thicker dipole layers between amorphous silica and largely crystalline hafnia", "design": {"dopant": "V", "codopant": "Y", "share": 50, "cations": 4}, "added_cations_1e14_per_cm2": {"V": 1.81, "Y": 1.81}, "method": "Learned potentials made this structure. NEP89 quenched the two films, and PET-MAD relaxed them, and then, with every mass set to 25 u, melted the middle of the stack at 5000 K, held it at 3200 K for 4.5 ps, cooled it to 1400 K in 9 ps and then to 100 K, and relaxed it. r²SCAN at 500 eV (PAW, Γ point, dipole correction) then relaxed it for up to 12 steps, towards 0.12 eV/Å. Atoms tagged 0 stayed where the potentials put them, and those tagged 2 moved as one body. The undoped stacks' and crystalline oxides' values were calculated beforehand in the DFT code, with the same PAW files. A threshold shift is the vacuum step of a blank, which is the same stack with a layer of HfO₂, less this stack's. The blank's layer has as many cations as this one. What HSE06 adds to the blank is taken from a blank with eight. No cell was tested for whether bonds still join the silica to the hafnia.", "check_against_measurements": "At this dose the method failed its check. With La, Al and Y, mean shifts from the blank were 0.165 V off, where predicting no shift gives 0.166, though the three came out in the measured order. From the stack with no layer, which wasn't the check's zero, they were 0.05 V off. The measured values were interpolated or scaled from other doses, and the other elements and quantities are unchecked at this one. No measured shift was compared for V. Measured with Y alone, in other stacks: −0.14 V for 0.1 nm of its oxide, and −0.22 V for 0.7 nm (Zheng et al., IEEE Transactions on Electron Devices, 2022).", "limits": "There is no silicon channel, gate metal or fixed charge, and the layer was put at the interface by hand. The potentials have no explicit long-range electrostatics. PET-MAD's energies favour large dipoles more than r²SCAN's do, so it probably exaggerates differences between layers. The slab's free faces can set its gap. The melt's height is fixed by an assumed volume for each oxide, which the added thickness mostly repeats.", "note": "This is one small glass. Its step scatters from glass to glass by 0.6 to 1.2 V, depending on the layer, so only the mean of many is a prediction. A state's shares are as the DFT code divides it among the atoms, and another division would give other shares.", "zero_of_the_shifts": "The blank only adds HfO₂ to HfO₂, which should shift nothing, yet its vacuum step lies 0.21 ± 0.05 V from that of the stack with no layer, for an unknown cause. So the zero of these shifts is unsure by about that much, and those from the blank were mostly more negative than the measured ones. This layer's mean shift is negative from the blank and positive from the stack with no layer, so the calculation doesn't show which way it moves a threshold.", "threshold_shift_of_all_cells_V": {"mean": -0.202, "standard_error": 0.075, "cells": 128, "mean_from_the_stack_with_no_layer": 0.011}, "r2SCAN": {"vacuum_step_hafnia_less_silica_eV": -2.223, "slab_gap_eV": 1.626, "highest_filled_state_shares": {"O": 0.95, "Si": 0.04, "Hf": 0.0, "V": 0.0, "Y": 0.01}, "lowest_empty_state_shares": {"O": 0.29, "Si": 0.01, "Hf": 0.01, "V": 0.69, "Y": 0.0}, "threshold_shift_V": 1.898, "largest_force_left_eV_per_angstrom": 0.09, "dopants": {"V": {"effective_coordination_number": 3.94, "oxygen_bond_angstrom": 1.703, "share_of_its_oxygens_on_Si": 0.43, "share_of_its_oxygens_on_Hf": 0.43}, "Y": {"effective_coordination_number": 4.31, "oxygen_bond_angstrom": 2.21, "share_of_its_oxygens_on_Si": 0.7, "share_of_its_oxygens_on_Hf": 0.5}}, "Si_O_Si_bridges": 40, "oxygens_on_one_Si": 16, "O_O_bonds": 0}, "structure_from_the_learned_potentials": {"cell_angstrom": [10.5, 10.5, 29.0], "elements": "O Si O O O O Si O O O Si O O O Si O O Si O Si O Si O O O Si O Si Si O Si Si O O O O Si O O O O O Si O O O O O Si Si Si Si O O O O O O O O Si O O Si Si Si O O Si O Si O Hf O O O Hf Hf Hf O O O Hf Hf O O O Hf Hf O O Hf O O O O Hf O O Hf Hf Hf O O O O O O Hf O Hf O O O O O Hf O Hf Hf O Hf O Hf O O O O O O Hf O Hf O O O O O Hf Hf O O O O V O Y O O Y O O O O V O", "tags": "101011110110010110111010100010111101110000100001001010100100000101101100222222211122122112121111122112221122211121212121212121212211221212111211111111111111", "positions_angstrom": [[10.208, 6.991, 15.445], [9.276, 6.598, 9.17], [1.488, 9.658, 10.846], [2.996, 5.014, 5.453], [7.459, 1.512, 11.624], [9.219, 8.274, 12.94], [9.734, 6.894, 12.192], [8.277, 0.415, 13.747], [1.563, 6.036, 7.184], [9.022, 6.512, 10.776], [0.352, 0.187, 11.39], [9.256, 2.443, 7.737], [2.486, 1.594, 9.177], [6.956, 2.929, 16.285], [8.118, 1.306, 7.626], [9.317, 10.156, 11.364], [3.478, 6.481, 12.101], [5.619, 5.34, 8.724], [4.14, 9.108, 11.721], [3.113, 10.07, 10.835], [0.07, 2.045, 16.124], [3.418, 9.474, 7.707], [3.127, 0.891, 11.736], [8.483, 7.932, 8.652], [5.888, 2.242, 13.654], [4.455, 5.193, 6.156], [5.246, 6.572, 5.793], [1.819, 4.564, 6.52], [7.408, 1.732, 13.211], [4.248, 5.209, 7.814], [5.729, 8.909, 11.497], [1.517, 2.643, 10.041], [2.3, 6.017, 14.43], [0.861, 6.852, 12.188], [0.328, 7.123, 9.116], [5.919, 7.298, 11.419], [8.412, 9.661, 12.662], [2.364, 3.537, 11.043], [0.644, 3.569, 9.024], [4.739, 2.2, 7.87], [10.146, 8.079, 6.742], [4.772, 8.794, 7.131], [9.92, 9.613, 16.814], [6.522, 4.073, 8.205], [7.016, 1.912, 6.592], [3.622, 9.763, 9.31], [6.17, 6.789, 8.252], [5.268, 2.048, 10.47], [5.922, 2.996, 7.114], [5.887, 7.631, 6.878], [6.501, 1.076, 10.366], [8.675, 8.676, 7.226], [2.876, 10.342, 17.484], [8.685, 10.321, 7.275], [0.418, 1.652, 10.768], [0.257, 4.085, 6.417], [2.465, 3.141, 7.042], [9.22, 5.737, 13.178], [2.119, 8.528, 7.56], [7.323, 1.287, 9.041], [10.026, 3.853, 7.871], [3.101, 0.407, 6.974], [5.366, 3.873, 5.854], [4.987, 6.003, 11.694], [0.922, 7.451, 7.623], [9.462, 5.773, 14.775], [5.474, 4.894, 12.804], [9.201, 5.213, 8.271], [2.224, 6.845, 13.08], [5.145, 5.204, 10.27], [3.167, 1.871, 7.722], [7.318, 8.254, 6.388], [9.697, 2.327, 22.018], [8.342, 9.331, 23.478], [3.091, 5.827, 23.488], [8.341, 5.826, 23.479], [9.709, 5.826, 22.011], [7.04, 4.074, 23.117], [9.709, 9.328, 22.009], [9.41, 5.86, 19.855], [4.646, 1.616, 16.687], [9.667, 2.342, 19.828], [1.795, 7.576, 23.118], [7.046, 7.577, 23.109], [4.123, 5.782, 19.814], [8.283, 0.591, 21.528], [5.892, 2.329, 23.546], [0.375, 2.491, 18.014], [10.372, 7.65, 19.439], [3.033, 4.069, 21.537], [6.83, 9.281, 12.638], [1.787, 0.579, 23.125], [7.227, 2.348, 19.404], [4.184, 9.32, 19.846], [6.456, 7.456, 17.694], [8.222, 3.008, 13.828], [6.702, 9.188, 16.943], [0.639, 2.327, 23.547], [5.562, 4.074, 21.733], [9.033, 3.174, 15.716], [5.822, 2.74, 18.034], [4.457, 5.827, 22.015], [0.313, 4.074, 21.735], [5.901, 5.832, 23.538], [10.327, 8.271, 17.609], [5.29, 5.312, 15.668], [3.046, 7.579, 21.533], [5.561, 0.581, 21.733], [4.445, 2.328, 22.024], [1.577, 4.108, 17.866], [2.696, 0.162, 19.53], [3.488, 6.991, 17.446], [5.902, 9.325, 23.539], [5.05, 9.573, 15.876], [5.572, 7.578, 21.721], [1.886, 2.01, 19.297], [7.04, 0.58, 23.116], [9.282, 3.753, 17.703], [4.456, 9.329, 22.017], [3.11, 7.529, 19.367], [3.083, 2.33, 23.506], [5.212, 5.904, 17.51], [8.284, 4.068, 21.529], [8.32, 4.154, 19.409], [0.65, 5.83, 23.542], [1.452, 6.485, 19.131], [3.091, 9.33, 23.489], [4.392, 2.37, 19.758], [0.313, 0.581, 21.734], [3.032, 0.591, 21.538], [6.383, 4.181, 14.535], [0.637, 0.275, 13.062], [1.788, 4.074, 23.124], [8.334, 2.329, 23.497], [9.862, 0.39, 17.892], [0.324, 7.578, 21.724], [1.567, 9.066, 19.643], [8.297, 7.579, 21.524], [8.434, 0.618, 19.426], [3.028, 3.872, 19.332], [6.87, 0.027, 18.33], [0.649, 9.324, 23.54], [2.855, 0.5, 14.745], [8.016, 5.187, 15.317], [1.541, 9.958, 14.23], [4.262, 4.039, 17.789], [1.449, 5.978, 16.388], [10.445, 4.531, 15.243], [2.176, 8.491, 13.665], [4.11, 2.75, 11.979], [6.183, 9.959, 10.348], [6.631, 4.671, 18.509], [9.348, 9.359, 19.972], [8.466, 9.431, 16.16], [3.864, 0.264, 16.187], [0.562, 9.777, 15.626]]}, "structure_after_r2SCAN": {"cell_angstrom": [10.5, 10.5, 29.0], "elements": "O Si O O O O Si O O O Si O O O Si O O Si O Si O Si O O O Si O Si Si O Si Si O O O O Si O O O O O Si O O O O O Si Si Si Si O O O O O O O O Si O O Si Si Si O O Si O Si O Hf O O O Hf Hf Hf O O O Hf Hf O O O Hf Hf O O Hf O O O O Hf O O Hf Hf Hf O O O O O O Hf O Hf O O O O O Hf O Hf Hf O Hf O Hf O O O O O O Hf O Hf O O O O O Hf Hf O O O O V O Y O O Y O O O O V O", "tags": "101011110110010110111010100010111101110000100001001010100100000101101100222222211122122112121111122112221122211121212121212121212211221212111211111111111111", "positions_angstrom": [[10.397, 6.383, 15.472], [9.276, 6.598, 9.17], [1.53, 9.461, 10.823], [2.996, 5.014, 5.453], [7.468, 1.198, 11.557], [9.317, 8.05, 12.98], [9.744, 6.648, 12.213], [8.324, 0.182, 13.722], [1.563, 6.036, 7.184], [9.017, 6.425, 10.773], [0.416, 0.003, 11.38], [9.256, 2.443, 7.737], [2.486, 1.594, 9.177], [7.028, 2.353, 16.161], [8.118, 1.306, 7.626], [9.394, 9.923, 11.35], [3.509, 6.272, 12.057], [5.619, 5.34, 8.724], [4.246, 8.999, 11.67], [3.138, 9.927, 10.852], [0.047, 1.398, 16.009], [3.418, 9.474, 7.707], [3.022, 0.706, 11.81], [8.483, 7.932, 8.652], [5.902, 1.969, 13.555], [4.455, 5.193, 6.156], [5.246, 6.572, 5.793], [1.819, 4.564, 6.52], [7.416, 1.441, 13.123], [4.248, 5.209, 7.814], [5.815, 8.71, 11.416], [1.463, 2.572, 10.043], [2.389, 5.596, 14.345], [0.859, 6.473, 12.178], [0.328, 7.123, 9.116], [5.956, 7.099, 11.42], [8.497, 9.423, 12.64], [2.306, 3.4, 11.106], [0.644, 3.569, 9.024], [4.739, 2.2, 7.87], [10.146, 8.079, 6.742], [4.772, 8.794, 7.131], [9.731, 8.959, 16.666], [6.522, 4.073, 8.205], [7.016, 1.912, 6.592], [3.622, 9.763, 9.31], [6.17, 6.789, 8.252], [5.18, 1.618, 10.489], [5.922, 2.996, 7.114], [5.887, 7.631, 6.878], [6.508, 0.802, 10.296], [8.675, 8.676, 7.226], [2.929, 9.568, 17.43], [8.685, 10.321, 7.275], [0.424, 1.48, 10.748], [0.257, 4.085, 6.417], [2.465, 3.141, 7.042], [9.176, 5.491, 13.18], [2.119, 8.528, 7.56], [7.323, 1.287, 9.041], [10.026, 3.853, 7.871], [3.101, 0.407, 6.974], [5.366, 3.873, 5.854], [5.022, 5.812, 11.685], [0.922, 7.451, 7.623], [9.535, 5.274, 14.746], [5.542, 4.706, 12.776], [9.201, 5.213, 8.271], [2.235, 6.479, 13.043], [5.15, 5.064, 10.245], [3.167, 1.871, 7.722], [7.318, 8.254, 6.388], [9.64, 1.511, 21.952], [8.285, 8.514, 23.413], [3.034, 5.01, 23.423], [8.284, 5.01, 23.414], [9.652, 5.009, 21.946], [6.983, 3.258, 23.052], [9.652, 8.512, 21.944], [9.426, 5.055, 19.802], [4.829, 0.741, 16.599], [9.623, 1.572, 19.761], [1.738, 6.76, 23.053], [6.989, 6.761, 23.044], [4.003, 4.975, 19.739], [8.226, -0.226, 21.463], [5.835, 1.513, 23.481], [0.33, 1.74, 17.926], [10.253, 6.906, 19.283], [2.976, 3.253, 21.472], [6.915, 9.067, 12.562], [1.73, -0.238, 23.06], [7.215, 1.544, 19.199], [4.12, 8.49, 19.789], [6.578, 6.648, 17.546], [8.241, 2.724, 13.691], [6.679, 8.384, 16.798], [0.582, 1.511, 23.482], [5.505, 3.258, 21.668], [9.075, 2.6, 15.597], [5.894, 2.039, 17.811], [4.4, 5.011, 21.95], [0.256, 3.258, 21.67], [5.844, 5.016, 23.472], [9.83, 7.627, 17.558], [5.264, 4.656, 15.679], [2.989, 6.763, 21.468], [5.504, -0.235, 21.668], [4.388, 1.512, 21.959], [1.606, 3.309, 17.807], [2.667, -0.619, 19.466], [3.601, 6.331, 17.419], [5.846, 8.509, 23.474], [4.97, 8.701, 15.754], [5.515, 6.762, 21.656], [1.819, 1.187, 19.203], [6.983, -0.236, 23.051], [9.312, 3.074, 17.617], [4.4, 8.512, 21.952], [3.011, 6.758, 19.288], [3.026, 1.514, 23.441], [5.242, 5.179, 17.544], [8.227, 3.252, 21.464], [8.336, 3.365, 19.346], [0.593, 5.014, 23.477], [1.333, 5.884, 18.643], [3.034, 8.514, 23.424], [4.327, 1.504, 19.706], [0.256, -0.235, 21.669], [2.975, -0.226, 21.473], [6.457, 3.849, 14.411], [0.658, -0.02, 13.08], [1.731, 3.258, 23.059], [8.276, 1.513, 23.432], [9.73, -0.28, 17.763], [0.267, 6.761, 21.66], [1.489, 8.299, 19.543], [8.24, 6.763, 21.459], [8.376, -0.188, 19.35], [3.049, 3.004, 19.248], [6.876, -0.93, 18.294], [0.592, 8.508, 23.475], [2.809, -0.038, 14.801], [8.089, 4.733, 15.328], [1.453, 9.525, 14.233], [4.286, 3.256, 17.709], [1.574, 5.228, 16.315], [10.475, 3.948, 15.069], [2.143, 8.123, 13.59], [4.063, 2.522, 11.936], [6.321, 9.666, 10.204], [6.647, 3.936, 18.503], [9.341, 8.613, 19.933], [8.332, 8.873, 15.868], [3.896, -0.527, 16.115], [0.495, 9.143, 15.616]]}, "run_times": ["melt and quench of 2 cells with the learned potential PET-MAD, 64 runs (156 atoms): 1,928 to 7,287 s each on 4 vCPUs (AMD EPYC, Intel Xeon).", "r²SCAN relaxation, 128 runs (156 atoms): 80 to 894 s each on 16 vCPUs (AMD EPYC, Intel Xeon).", "HSE06 single point, 4 runs (156 atoms): 507 to 569 s each on 16 vCPUs (AMD EPYC)."]}